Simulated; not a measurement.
{"formula": "Cd4SeS3", "space_group": "Pmn2_1", "property": "spin–orbit splittings at the band edges", "method": {"name": "r²SCAN with spin–orbit coupling", "program": "dft", "known_error": "In our tests on 11 semiconductors with no atom heavier than tellurium, r²SCAN's split-off energies were typically 5% under the measured ones (in Carrier and Wei, arXiv:cond-mat/0403409), while its gaps are usually too narrow, and its spin splittings have had only one test against measurement (Sakano et al., arXiv:1205.3005)."}, "notes": ["The bands, and so the gap, were made self-consistent with spin–orbit coupling, with no atom moved.", "The remaining notes are on the crystal's structure and ground state.", "The gap in r²SCAN+rVV10 is typically 20 to 30% too narrow, by our tests."], "structure": {"cell": {"a": 8.371, "b": 7.25, "c": 6.812}, "sites": [["Cd", "2a", 0, 0.163, 0], ["Cd", "2a", 0, 0.8217, 0.4838], ["Cd", "4b", 0.2439, 0.6624, 0.9828], ["Se", "2a", 0, 0.1649, 0.6116], ["S", "2a", 0, 0.8295, 0.1113], ["S", "4b", 0.2491, 0.3342, 0.1104]], "relaxed_in": "r²SCAN+rVV10", "starting_structure": "a calculated one from the Alexandria database"}, "values": {"r²SCAN_gap_without_the_coupling_eV": 1.52, "r²SCAN_gap_with_the_coupling_eV": 1.48, "valence_top_at": "Γ", "conduction_bottom_at": "Γ", "valence_split_off_energy_eV": 0.13, "valence_spin_splitting_meV": 0, "valence_spin_splitting_coefficient_α_eV_Å": "under 0.05", "conduction_spin_splitting_meV": 0, "conduction_spin_splitting_coefficient_α_eV_Å": "under 0.05"}, "ground_state": {"method": "r²SCAN+rVV10", "program": "dft", "energy_above_hull_meV_per_atom": 2, "magnetic_order": "none"}, "notes_on_the_results": {"notes": ["Without the coupling, the valence edge at Γ has three levels within 54 meV. With it, the second pair of levels there lies 28 meV lower than the first, and the third 151 meV lower. That fits one threefold level which the crystal field has split, with a split-off energy of 130 meV, though the levels' orbitals weren't examined.", "Without the coupling, the conduction edge isn't a threefold level that lies clear of the other bands, so it gets no split-off energy.", "Spins at the valence edge: the band's two branches lie within 1 meV of each other. Near Γ they have no splitting that is linear in k, or one with a coefficient under 0.05 eV Å.", "Spins at the conduction edge: the band's two branches lie within 1 meV of each other. Near Γ they have no splitting that is linear in k, or one with a coefficient under 0.05 eV Å."]}, "run_times": {"this_property": ["r²SCAN single point, 2 runs (16 atoms): 15 s (24 k-points) and 40 s (96 k-points) on 4 vCPUs (AMD EPYC).", "r²SCAN single point with band energies (16 atoms, 24 k-points, bands at 72 k-points): 18 s on 16 vCPUs (AMD EPYC).", "r²SCAN single point with band energies (16 atoms, 24 k-points, bands at 5 k-points): 21 s on 4 vCPUs (AMD EPYC).", "r²SCAN+SOC single point with band energies (16 atoms, 24 k-points, with a search for the band edges over many further k-points): 83 s on 16 vCPUs (AMD EPYC).", "Together these used 32 vCPU-minutes."]}}